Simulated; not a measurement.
{"formula": "ZnTe0.622Se0.378", "space_group": "F-43m", "property": "random alloy", "of": {"alloy": "ZnTe1-xSex", "x": 0.378}, "method": {"name": "r²SCAN+rVV10 on a special quasirandom cell of 90 atoms, at 0 K and without the entropy of mixing; the gap is HSE06's without spin–orbit coupling, self-consistent on one k-point, plus what a dense mesh adds in the end members, and with degenerate band edges averaged", "program": "The DFT code, and icet 4.0 for the arrangement", "known_error": "In our tests on 14 alloys of tetrahedral semiconductors, the gap (with spin–orbit coupling, where that was calculated) was on average 0.2 eV narrower than the measured one (mostly at low temperature); outside the nitrides the bowing was on average 0.1 eV off, and usually too small; and six alloys' interaction parameters lay on average 0.03 eV from those fitted to phase diagrams, usually above."}, "notes": ["The distances are means over each shared site's 4 nearest atoms.", "The formation energy is relative to hcp Zn, trigonal Se and trigonal Te.", "Our list of phases has no other structure of this formula, so none was compared."], "values": {"band_gap_eV": 2.12, "band_gap_with_spin_orbit_eV": 1.9, "gap_type": "direct", "valence_top_at": "Γ", "conduction_bottom_at": "Γ", "bowing_at_this_x_eV": 1.12, "end_members_gaps_in_this_structure_eV": {"ZnTe": 2.32, "ZnSe": 2.48}, "mixing_energy_meV_per_atom": 17.8, "interaction_parameter_eV_per_shared_site": 0.152, "formation_energy_eV_per_atom": -0.627, "density_g_per_cm3": 5.61, "volume_Å3_per_atom": 25.85, "volume_above_vegards_law_percent": -0.1, "mean_nearest_neighbour_distances_Å": {"Zn–Te": 2.62, "Zn–Se": 2.48}}, "structure": {"cell": {"a": 5.914}, "sites": [["Zn", "4a", 0, 0, 0], [{"Te": 0.622, "Se": 0.378}, "4c", 0.25, 0.25, 0.25]], "relaxed_in": "r²SCAN+rVV10", "starting_structure": "one between the relaxed ZnTe and ZnSe, both begun in the structure of ZnTe, which is a measured one from the Crystallography Open Database"}, "ground_state": {"method": "r²SCAN+rVV10", "program": "dft", "energy_above_hull_meV_per_atom": 18}, "notes_on_the_results": {"notes": ["The gap with spin–orbit coupling is HSE06's, less the 0.22 eV that the coupling takes from r²SCAN+rVV10's gap in this cell.", "The structure is the supercell's average, in ZnTe's symmetry, and the atoms lie up to 0.24 Å from its sites. A learned potential took the relaxation's first steps, and DFT finished it."]}, "run_times": {"this_property": ["r²SCAN+rVV10 single point, 7 runs (2 atoms): from 2 s (5×5×5 k-mesh) to 12 s (360 k-points) on 4 vCPUs, summing to 46 s.", "r²SCAN+rVV10 relaxation, 2 runs (2 atoms, 6×6×6 k-mesh, 4 steps): 5 to 7 s each on 4 vCPUs.", "r²SCAN+rVV10 relaxation (90 atoms, 2×2×2 k-mesh, 4 steps): 8.7 min on 16 vCPUs (AMD EPYC).", "r²SCAN+rVV10 single point with band energies, 6 runs (2 atoms): from 2 s (6×6×6 k-mesh, bands at 2 k-points) to 7 s (6×6×6 k-mesh, bands at 45 k-points) on 4 vCPUs, summing to 27 s.", "r²SCAN+rVV10 single point with band energies (90 atoms, 1 k-point, bands at 5 k-points): 6.3 min on 16 vCPUs (Intel Xeon).", "r²SCAN+rVV10+SOC single point with band energies, 4 runs (2 atoms): from 5 s (5×5×5 k-mesh, bands at 8 k-points) to 10 s (5×5×5 k-mesh, with a search for the band edges) on 4 vCPUs, summing to 32 s.", "r²SCAN+rVV10+SOC single point with band energies (90 atoms, 1 k-point, bands at 1 k-point): 14 min on 32 vCPUs (AMD EPYC).", "The learned potential PET-MAD, first guess at the structure, which DFT may not use (2 atoms): 9 s on 4 vCPUs (AMD EPYC).", "The learned potential PET-MAD, relaxations of the shaken end members, with the choice of their supercell (90 atoms): 40 s on 4 vCPUs (Intel Xeon).", "HSE06 single point with band energies, 4 runs (2 atoms, bands at 5 k-points): from 9 s (6×6×6 k-mesh) to 19 s (45 k-points) on 16 vCPUs, summing to 58 s.", "icet and the learned potential PET-MAD, search for a special quasirandom structure, and its relaxation to start DFT from (90 atoms): 43 s on 4 vCPUs (AMD EPYC).", "HSE06 single point with unfolded bands (90 atoms, 1 k-point, bands at 2 k-points): 18 min on 32 vCPUs (AMD EPYC).", "Together these used 21 vCPU-hours.", "Of these, the runs added for a random alloy's supercell used 21 vCPU-hours.", "Its runs, timed or not, include those on its pure end members."]}}